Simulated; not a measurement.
{"step": "MoCp2* → Mo(Cp)* + (Cp)*", "abbreviations": {"Cp": "cyclopentadienyl, C5H5"}, "face": "hexagonal MoSi₂(10-11)", "about": "Part of a network of reactions for the thermal atomic layer deposition of MoSi2 on itself. The slab was cut from the crystal at rev-vdW-DF2's lattice (a = 4.612, c = 6.600 Å), and is 6.8 Å thick, with its lowest 45% of atoms held and Si outermost. In rev-vdW-DF2 it had the lowest surface energy, by only 0.7%, of 24 endings of 6 low-index faces that aren't polar, each in its smallest cell, at chemical potentials midway between those of the film's equilibria with its two neighbouring solids. In rev-vdW-DF2's tests of this slab with Cl, CO and an adatom, a finer k-mesh than the energies' moved an energy of adsorption by up to 0.02 eV (1.5%), a wider cell (where the site was the same) by 0.02 eV (1.3%), and more held layers by 0.03 eV (2.0%), where the percentages are of those energies' mean size. The solid MoSi2 of a cycle's reactions is the usual form, against which this one's static energy is +0.028 eV an atom in rev-vdW-DF2. The film is taken to be this form of the crystal, though it may grow in another, or be amorphous.", "method": "Plane-wave PAW DFT in our DFT code. rev-vdW-DF2 made the structures and vibrations, from starts that learned potentials proposed, and r²SCAN+rVV10, optB88-vdW and RPBE are single points on those structures. optB88-vdW is close kin to rev-vdW-DF2, so their agreement shows little, and RPBE has no dispersion, so it binds large fragments too weakly. A star marks what is adsorbed. Each fragment is alone in its cell on a clean face, where a film that grows is crowded and rough. Energies are electronic, with no zero-point energy unless they say so. The slab is Mo30Si70, with its lowest 45 atoms held, in a cell of 1.78 nm² by 25 Å, with a dipole correction. Its k-mesh is 2×2 shifted for structures and 2×2 shifted for energies, which are extrapolated from a Gaussian smearing of 0.2 eV. Each energy had a search for lower electronic states. rev-vdW-DF2's also tested for a magnet, and the other methods have spin only where it found one. Wavenumbers are with the slab held still, so by the reduced mass the stretch of a bond to one of its atoms is too low, by up to about half where that atom is much the lighter. Reactants and products are each at their lowest found, and apart, from runs that aren't among those timed here. Atoms count as bonded within 1.22 times the sum of their covalent radii plus 0.1 Å, and hollows of different stacking aren't told apart.", "search": "The learned potential PET-MAD began 32 scans, and refined the lowest, which it also tried at 24 other places. Another learned potential climbed from 32 copies of the lowest tops. DFT tried 3 of the lowest paths, and a lower one may exist. Moves between sites and conformers are taken to be faster than the step. One calculator jumped between all these structures, which is the likely cause of any warning on its trajectory's energy.", "known_errors": ["Against 15 barriers of small molecules on Ru, Rh, Ir and NiAl, derived from measurements (three are those of functionals that match molecular beams, one of them RPBE), the mean absolute error was 0.41 eV (46% of the mean size) in rev-vdW-DF2, 0.50 (55%) in r²SCAN+rVV10, 0.35 (39%) in optB88-vdW and 0.16 (18%) in RPBE. On average rev-vdW-DF2 put the 7 from the gas 0.56 eV (77%) too low, the 5 splittings on the surface 0.29 eV (31%) too low and the 3 recombinations 0.28 eV (22%) too high. In rev-vdW-DF2, 29 differences between them of over 0.2 eV (0.87 on average) were 58% off, and 86% had the right sign. So rev-vdW-DF2 missed our pass mark (0.2 eV and 25%, with differences under 50% off and 85% right in sign). RPBE met it. Trends between faces are barely tested. No measured case had a halogen, a precursor or a large ligand, or was on Mo or a silicide.", "In all 26 whole reactions that were checked against tabulated enthalpies (of metal halides, carbonyls and RuO₄), all four methods put the way from the gaseous precursor to the film too far uphill, by a mean 1.6 to 1.9 eV a molecule (47% to 57% of the mean size). Their spread doesn't show this error, and how it's shared among the steps is unknown.", "A random 162 steps were searched again on PET-MAD alone, about three times as hard and from another seed. In rev-vdW-DF2 its top was over 0.1 eV lower (about 14% of a typical barrier) in 24, and that much higher in 11. Only 10 of the lower ones were converged saddles that lead to the products, and those were at most 0.5 eV lower.", "As a test of the program alone, VASP made r²SCAN+rVV10 single points on the same structures for 1099 steps of smaller fragments without spin. Its barriers differed from our DFT code's by a mean 0.004 eV (0.6% of their mean size), and by at most 0.03."], "outcome": "The top is a saddle that was converged on DFT's forces, with a negative curvature along its mode. DFT relaxations from its two sides gave the structures before and after it. Those could stop at 0.05 eV/Å, so either may be a shelf and no true minimum.", "top_above_the_reactants_eV": {"r²SCAN+rVV10": 1.25, "optB88-vdW": 1.07, "RPBE": 0.69}, "reaction_energy_eV": {"rev-vdW-DF2": 0.09, "r²SCAN+rVV10": 0.11, "optB88-vdW": -0.01, "RPBE": -0.61, "range": "0.72 eV, 351% of their mean size (0.12 eV without RPBE)", "signs": "differ, but only by RPBE's"}, "rates": {"about": "By transition-state theory, at kT/h over the highest in free energy of the top and the two sides, with no tunnelling, diffusion or count of equivalent paths. Where two fragments meet, a constant is per site, and is to be multiplied by both coverages. The adsorbate's atoms vibrate harmonically on a rigid slab, with imaginary modes and those under 50 cm⁻¹ raised to that, which understates the entropy of what is loosely bound.", "°C": [200, 300, 400], "forward": {"rev-vdW-DF2_zero_point_change_to_the_top_eV": -0.02, "rev-vdW-DF2_prefactor_over_the_top_at_300_°C_per_s": "5.7e+13", "log10_rate_constant_per_s": {"rev-vdW-DF2": [1.4, 3.6, 5.2], "r²SCAN+rVV10": [0.6, 2.9, 4.6], "optB88-vdW": [2.5, 4.5, 6.0], "RPBE": [6.5, 7.8, 8.8], "range": [5.9, 4.9, 4.2], "range_without_RPBE": [1.9, 1.6, 1.4]}}, "backward": {"rev-vdW-DF2_zero_point_change_to_the_top_eV": 0.0, "rev-vdW-DF2_prefactor_over_the_top_at_300_°C_per_s": "3.6e+11", "log10_rate_constant_per_s": {"rev-vdW-DF2": [0.1, 2.1, 3.5], "r²SCAN+rVV10": [-0.6, 1.5, 3.0], "optB88-vdW": [0.0, 2.0, 3.5], "RPBE": [-2.3, 0.1, 1.8], "range": [2.4, 2.0, 1.7], "range_without_RPBE": [0.7, 0.6, 0.5]}}}, "in_rev-vdW-DF2": {"apart": {"MoCp2*": "Mo to 1 Mo and 4 Si; C to 1 Si; C to 1 Mo; C to 1 Mo and 1 Si", "Mo(Cp)*": "Mo to 1 Mo and 4 Si", "(Cp)*": "C to 1 Si (×2)"}, "along_the_path": {"before": {"eV_against_the_top_on_the_structures_mesh": -0.45, "parting_Mo1–C20_Å": 2.31, "bonded": "Mo to 1 Mo and 4 Si; C to 1 Si (×2)"}, "top": {"eV_against_the_top_on_the_structures_mesh": 0.0, "parting_Mo1–C20_Å": 3.27, "bonded": "Mo to 1 Mo and 4 Si; C to 1 Si (×2)"}, "after": {"eV_against_the_top_on_the_structures_mesh": -0.49, "parting_Mo1–C20_Å": 4.79, "bonded": "Mo to 1 Mo and 4 Si; C to 1 Si"}}, "at_the_top": {"bonds_to_the_slab_Å": {"Mo1–Si(s)": [2.5, 2.53, 2.58, 2.74], "Mo1–Mo(s)": [2.99], "C12–Si(s)": [2.1], "C14–Si(s)": [2.06]}, "own_bonds_Å": {"Mo1–C2": 2.38, "Mo1–C4": 2.37, "C2–C4": 1.42, "Mo1–C6": 2.38, "C4–C6": 1.43, "Mo1–C8": 2.38, "C6–C8": 1.42, "Mo1–C10": 2.35, "C2–C10": 1.43, "C8–C10": 1.43, "C12–C14": 1.5, "C14–C16": 1.45, "C16–C18": 1.38, "C12–C20": 1.44, "C18–C20": 1.42}, "bader_charge_e": -0.38, "bader_charges_e": {"Mo1": 0.65, "C2": -0.13, "C4": -0.13, "C6": -0.13, "C8": -0.12, "C10": -0.15, "C12": -0.42, "C14": -0.43, "C16": -0.02, "C18": -0.03, "C20": -0.07}, "work_function_eV": {"clean": 5.08, "with_it": 4.16}, "d_band_centre_of_the_bonded_atoms_when_clean_eV": -0.27, "largest_move_of_a_slab_atom_Å": 0.29, "wavenumbers_cm-1": "87i 85 90 92 105 129 151 159 171 198 208 248 301 308 320 538 568 575 606 727 770 777 788 799 805 812 818 820 842 853 891 896 908 947 986 1000 1008 1045 1051 1054 1078 1099 1114 1220 1242 1251 1338 1351 1356 1394 1407 1413 1453 2976 2996 3114 3118 3127 3136 3139 3142 3156 3186", "structure_Å": "Mo1 0.00 0.00 1.09; C2 -1.87 0.49 2.47; H3 -2.57 1.31 2.30; C4 -2.01 -0.85 2.02; H5 -2.83 -1.23 1.41; C6 -0.94 -1.62 2.55; H7 -0.81 -2.69 2.43; C8 -0.14 -0.76 3.34; H9 0.69 -1.07 3.97; C10 -0.68 0.56 3.26; H11 -0.30 1.46 3.75; C12 3.79 -0.51 1.67; H13 4.51 -1.32 1.50; C14 4.31 0.89 1.80; H15 5.40 0.99 1.86; C16 3.55 1.50 2.86; H17 3.66 2.54 3.19; C18 2.63 0.60 3.37; H19 1.92 0.81 4.17; C20 2.78 -0.64 2.69; H21 2.29 -1.58 2.91; Mo(s) -1.11 0.01 -1.68; Si(s) 1.15 1.30 -0.82; Si(s) 0.34 -1.97 -0.41; Si(s) -1.20 1.94 0.01; Si(s) 2.45 -0.68 0.06; Si(s) 4.18 1.74 -0.08"}}, "notes": ["Whatever has over nine atoms other than H is in a wider cell than the rest. Each energy is taken against its own cell's clean slab."], "doubts": ["Some of these results are doubtful; see the notes after them."], "notes_on_the_results": {"doubts": ["MoCp2* moves an atom of the slab by 0.86 Å, so it doesn't simply lie on the face as that was cut."]}, "run_times": ["a search for a fragment's poses with the learned potential PET-MAD (121 atoms): 1,671 s on 16 vCPUs (AMD EPYC).", "a search for a step's saddles with the learned potential PET-MAD (121 atoms): 3,295 s on 16 vCPUs (Intel Xeon).", "rev-vdW-DF2 search for a saddle and its ends in our DFT code, with the learned potential PET-MAD choosing the steps (121 atoms): 11,387 s on 16 vCPUs (Intel Xeon).", "rev-vdW-DF2 relaxation of a slab in our DFT code (100 atoms): 159 s on 16 vCPUs (Intel Xeon).", "rev-vdW-DF2 single point on a slab in our DFT code, with a search for lower electronic states, 3 runs (100 to 121 atoms): 22 to 227 s each on 16 vCPUs (AMD EPYC).", "r²SCAN+rVV10 single point on a slab in our DFT code, with a search for lower electronic states, 2 runs (100 to 121 atoms): 116 to 117 s each on 16 vCPUs (AMD EPYC).", "optB88-vdW single point on a slab in our DFT code, with a search for lower electronic states, 2 runs (100 to 121 atoms): 34 to 89 s each on 16 vCPUs (AMD EPYC, Intel Xeon).", "RPBE single point on a slab in our DFT code, with a search for lower electronic states, 2 runs (100 to 121 atoms): 27 to 125 s each on 16 vCPUs (AMD EPYC, Intel Xeon).", "searches for saddles and their ends with a learned potential, and not DFT (121 atoms): 49 s on one shared H100.", "rev-vdW-DF2 force constants of an adsorbate by finite differences in our DFT code, 4 runs (121 atoms): 1,951 to 4,148 s each on 16 vCPUs (Intel Xeon)."]}